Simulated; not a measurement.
{"series": "Ions by the loss of F from CFBrₙI, in the gas", "what_changes": "the number of Br ligands, n", "about": "These values are gathered from the members' own records, and the series may have further members that aren't given here. A pair of members is compared in the methods that have both. The methods disagree on it if two put it in opposite orders, each by more than any stated margin, and it's otherwise too close to tell if one is within that margin. Signs are counted likewise. A percentage is null where the mean size is within the margin. Agreement between methods doesn't show that they're right.", "quantities": [{"quantity": "the threshold at 0 K of dissociative attachment, with the electron on what is lost, in eV", "methods_and_checks": ["A threshold is the least energy that an electron has to bring for the parts at rest, with no barrier or resonance calculated, and a negative one means that the step gives out energy. Single points in PySCF, in a triple-zeta basis with diffuse functions (quadruple zeta for CCSD(T)), on ωB97X-D3(BJ) structures, with a shared spin–orbit shift and, unless the value is vertical, zero-point energy. A member may never have been made. Each ion has the lowest form that any start reached. Other isomers weren't searched for, and may lie lower. Thresholds of attachment aren't checked against measurements."], "members": [{"member": "e⁻ + CFI → CI + F⁻", "ωB97M-V": 1.7, "PBE0-D3(BJ)": 1.68, "r²SCAN-D4": 1.67, "B2GP-PLYP-D3(BJ)": 1.49, "CCSD(T)": 1.52}, {"member": "e⁻ + CFBrI → CBrI + F⁻", "ωB97M-V": 0.99, "PBE0-D3(BJ)": 1.19, "r²SCAN-D4": 1.16, "B2GP-PLYP-D3(BJ)": 0.92, "CCSD(T)": 0.82}, {"member": "e⁻ + CFBr2I → CBr2I + F⁻", "ωB97M-V": 1.09, "PBE0-D3(BJ)": 0.99, "r²SCAN-D4": 0.97, "B2GP-PLYP-D3(BJ)": 0.91, "CCSD(T)": 0.98}], "agreement": {"margin": 0.05, "all methods": {"on_each_member's_sign": {"agree": 3, "disagree": 0}, "on_each_pair's_order": {"agree": 2, "disagree": 1}}, "PBE0-D3(BJ) against ωB97M-V": {"on_each_member's_sign": {"agree": 3, "disagree": 0}, "on_each_pair's_order": {"agree": 2, "disagree": 1}, "mean_difference": 0.0267, "mean_absolute_difference_as_percent_of_the_mean_size": 8.5, "mean_absolute_difference_in_changes_between_members_as_percent_of_their_mean_size": 42.3}, "r²SCAN-D4 against ωB97M-V": {"on_each_member's_sign": {"agree": 3, "disagree": 0}, "on_each_pair's_order": {"agree": 2, "disagree": 1}, "mean_difference": 0.00667, "mean_absolute_difference_as_percent_of_the_mean_size": 8.5, "mean_absolute_difference_in_changes_between_members_as_percent_of_their_mean_size": 40.8}, "B2GP-PLYP-D3(BJ) against ωB97M-V": {"on_each_member's_sign": {"agree": 3, "disagree": 0}, "on_each_pair's_order": {"agree": 2, "disagree": 0, "too_close_to_tell": 1}, "mean_difference": -0.153, "mean_absolute_difference_as_percent_of_the_mean_size": 12.2, "mean_absolute_difference_in_changes_between_members_as_percent_of_their_mean_size": 19.7}, "CCSD(T) against ωB97M-V": {"on_each_member's_sign": {"agree": 3, "disagree": 0}, "on_each_pair's_order": {"agree": 3, "disagree": 0}, "mean_difference": -0.153, "mean_absolute_difference_as_percent_of_the_mean_size": 12.2, "mean_absolute_difference_in_changes_between_members_as_percent_of_their_mean_size": 9.9}}}, {"quantity": "the threshold at 0 K of dissociative ionisation, in eV", "methods_and_checks": ["A threshold is the least energy that an electron has to bring for the parts at rest, with no barrier or resonance calculated, and a negative one means that the step gives out energy. Single points in PySCF, in a triple-zeta basis with diffuse functions (quadruple zeta for CCSD(T)), on ωB97X-D3(BJ) structures, with a shared spin–orbit shift and, unless the value is vertical, zero-point energy. A member may never have been made. Each ion has the lowest form that any start reached. Other isomers weren't searched for, and may lie lower. The check that follows covers only the members that are marked as within it. On 16 measured thresholds of dissociative ionisation (of halomethanes, three hydrides and three carbonyls), ωB97M-V is off by a mean of 0.25 eV (2.1%), which passes the limit of 3% that was set beforehand, as do its trends."], "members": [{"member": "e⁻ + CFI → CI⁺ + F + 2 e⁻", "note": "It's within the check.", "ωB97M-V": 13.59, "PBE0-D3(BJ)": 13.62, "r²SCAN-D4": 13.68, "B2GP-PLYP-D3(BJ)": 13.3, "CCSD(T)": 13.25}, {"member": "e⁻ + CFBrI → CBrI⁺ + F + 2 e⁻", "ωB97M-V": 12.79, "PBE0-D3(BJ)": 12.7, "r²SCAN-D4": 12.69, "B2GP-PLYP-D3(BJ)": 12.57, "CCSD(T)": 12.63}, {"member": "e⁻ + CFBr2I → CBr2I⁺ + F + 2 e⁻", "note": "It's within the check.", "ωB97M-V": 12.11, "PBE0-D3(BJ)": 11.91, "r²SCAN-D4": 11.91, "B2GP-PLYP-D3(BJ)": 11.85, "CCSD(T)": 12.01}], "agreement": {"margin": 0.05, "all methods": {"on_each_member's_sign": {"agree": 3, "disagree": 0}, "on_each_pair's_order": {"agree": 3, "disagree": 0}}, "PBE0-D3(BJ) against ωB97M-V": {"on_each_member's_sign": {"agree": 3, "disagree": 0}, "on_each_pair's_order": {"agree": 3, "disagree": 0}, "mean_difference": -0.0867, "mean_absolute_difference_as_percent_of_the_mean_size": 0.8, "mean_absolute_difference_in_changes_between_members_as_percent_of_their_mean_size": 15.5}, "r²SCAN-D4 against ωB97M-V": {"on_each_member's_sign": {"agree": 3, "disagree": 0}, "on_each_pair's_order": {"agree": 3, "disagree": 0}, "mean_difference": -0.07, "mean_absolute_difference_as_percent_of_the_mean_size": 1.0, "mean_absolute_difference_in_changes_between_members_as_percent_of_their_mean_size": 19.6}, "B2GP-PLYP-D3(BJ) against ωB97M-V": {"on_each_member's_sign": {"agree": 3, "disagree": 0}, "on_each_pair's_order": {"agree": 3, "disagree": 0}, "mean_difference": -0.257, "mean_absolute_difference_as_percent_of_the_mean_size": 2.0, "mean_absolute_difference_in_changes_between_members_as_percent_of_their_mean_size": 4.7}, "CCSD(T) against ωB97M-V": {"on_each_member's_sign": {"agree": 3, "disagree": 0}, "on_each_pair's_order": {"agree": 3, "disagree": 0}, "mean_difference": -0.2, "mean_absolute_difference_as_percent_of_the_mean_size": 1.6, "mean_absolute_difference_in_changes_between_members_as_percent_of_their_mean_size": 16.2}}}, {"quantity": "the threshold at 0 K of dissociative attachment, with the electron on what remains, in eV", "methods_and_checks": ["A threshold is the least energy that an electron has to bring for the parts at rest, with no barrier or resonance calculated, and a negative one means that the step gives out energy. Single points in PySCF, in a triple-zeta basis with diffuse functions (quadruple zeta for CCSD(T)), on ωB97X-D3(BJ) structures, with a shared spin–orbit shift and, unless the value is vertical, zero-point energy. A member may never have been made. Each ion has the lowest form that any start reached. Other isomers weren't searched for, and may lie lower. Thresholds of attachment aren't checked against measurements."], "members": [{"member": "e⁻ + CFI → CI⁻ + F", "ωB97M-V": 3.28, "PBE0-D3(BJ)": 3.09, "r²SCAN-D4": 3.09, "B2GP-PLYP-D3(BJ)": 3.12, "CCSD(T)": 3.17}, {"member": "e⁻ + CFBrI → CBrI⁻ + F", "ωB97M-V": 2.26, "PBE0-D3(BJ)": 2.23, "r²SCAN-D4": 2.2, "B2GP-PLYP-D3(BJ)": 2.17, "CCSD(T)": 2.09}, {"member": "e⁻ + CFBr2I → CBr2I⁻ + F", "ωB97M-V": 2.11, "PBE0-D3(BJ)": 1.99, "r²SCAN-D4": 1.93, "B2GP-PLYP-D3(BJ)": 1.96, "CCSD(T)": 1.91}], "agreement": {"margin": 0.05, "all methods": {"on_each_member's_sign": {"agree": 3, "disagree": 0}, "on_each_pair's_order": {"agree": 3, "disagree": 0}}, "PBE0-D3(BJ) against ωB97M-V": {"on_each_member's_sign": {"agree": 3, "disagree": 0}, "on_each_pair's_order": {"agree": 3, "disagree": 0}, "mean_difference": -0.113, "mean_absolute_difference_as_percent_of_the_mean_size": 4.4, "mean_absolute_difference_in_changes_between_members_as_percent_of_their_mean_size": 13.7}, "r²SCAN-D4 against ωB97M-V": {"on_each_member's_sign": {"agree": 3, "disagree": 0}, "on_each_pair's_order": {"agree": 3, "disagree": 0}, "mean_difference": -0.143, "mean_absolute_difference_as_percent_of_the_mean_size": 5.6, "mean_absolute_difference_in_changes_between_members_as_percent_of_their_mean_size": 11.1}, "B2GP-PLYP-D3(BJ) against ωB97M-V": {"on_each_member's_sign": {"agree": 3, "disagree": 0}, "on_each_pair's_order": {"agree": 3, "disagree": 0}, "mean_difference": -0.133, "mean_absolute_difference_as_percent_of_the_mean_size": 5.2, "mean_absolute_difference_in_changes_between_members_as_percent_of_their_mean_size": 6.0}, "CCSD(T) against ωB97M-V": {"on_each_member's_sign": {"agree": 3, "disagree": 0}, "on_each_pair's_order": {"agree": 3, "disagree": 0}, "mean_difference": -0.16, "mean_absolute_difference_as_percent_of_the_mean_size": 6.3, "mean_absolute_difference_in_changes_between_members_as_percent_of_their_mean_size": 7.7}}}]}